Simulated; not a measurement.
{"formula": "Ca4P6O19", "space_group": "P-1", "property": "electronic permittivity and Born charges", "method": {"name": "HSE06 perturbation theory, with the ions held, on the structure from r²SCAN", "program": "dft", "known_error": "In our tests of HSE06 on 19 crystals without moments, the electronic permittivity was typically 2% from the measured one, and at worst 35% too low."}, "notes": ["The indices and the reflectance, at normal incidence, hold well below the gap and above the vibrations, and the polarisability is by Clausius and Mossotti's relation. A single permittivity is a mean over directions, and the single index and the reflectance follow from the mean electronic permittivity. The principal indices are listed lowest first, and the birefringence is their spread.", "Tensors have x along a and y in the plane of a and b, and a Born tensor is that of the atom at its site's listed position, with a row for each direction of the field. An element's sites are numbered in the structure's order.", "The structure's stability wasn't tested in HSE06.", "The remaining notes are on the crystal's structure and ground state.", "The gap in r²SCAN is typically 20 to 30% too narrow, by our tests."], "structure": {"cell": {"a": 6.872, "b": 9.173, "c": 12.82, "alpha": 109.59, "beta": 99.91, "gamma": 91.63}, "sites": [["Ca", "2i", 0.0264, 0.1837, 0.1478], ["Ca", "2i", 0.0986, 0.6484, 0.3338], ["Ca", "2i", 0.1878, 0.0094, 0.6348], ["Ca", "2i", 0.3537, 0.8716, 0.1223], ["P", "2i", 0.125, 0.1875, 0.88], ["P", "2i", 0.2049, 0.6307, 0.6212], ["P", "2i", 0.2728, 0.0526, 0.3754], ["P", "2i", 0.2857, 0.4621, 0.0923], ["P", "2i", 0.3733, 0.3314, 0.5833], ["P", "2i", 0.465, 0.759, 0.8496], ["O", "2i", 0.0023, 0.1172, 0.9436], ["O", "2i", 0.0061, 0.7753, 0.2126], ["O", "2i", 0.0496, 0.5941, 0.6795], ["O", "2i", 0.1113, 0.0958, 0.2973], ["O", "2i", 0.1286, 0.4324, 0.1523], ["O", "2i", 0.1601, 0.7245, 0.5462], ["O", "2i", 0.1792, 0.9681, 0.4417], ["O", "2i", 0.2197, 0.2677, 0.6307], ["O", "2i", 0.2404, 0.35, 0.9652], ["O", "2i", 0.2891, 0.0892, 0.8369], ["O", "2i", 0.2887, 0.477, 0.5504], ["O", "2i", 0.3066, 0.8138, 0.9163], ["O", "2i", 0.3355, 0.6204, 0.0943], ["O", "2i", 0.3502, 0.1336, 0.1202], ["O", "2i", 0.3892, 0.2156, 0.4635], ["O", "2i", 0.3902, 0.7255, 0.7181], ["O", "2i", 0.4241, 0.6185, 0.3492], ["O", "2i", 0.4378, 0.9725, 0.3201], ["O", "2i", 0.4901, 0.4047, 0.1422]], "relaxed_in": "r²SCAN", "starting_structure": "a calculated one from the Materials Project"}, "values": {"electronic_permittivity": 2.52, "refractive_index": 1.59, "principal_refractive_indices": [1.58, 1.587, 1.593], "birefringence": 0.014, "reflectance_below_the_gap": 0.051, "electronic_polarisability_Å3_per_formula_unit": 29.9, "electronic_permittivity_tensor": [[2.51, -0.01, 0.01], [-0.01, 2.51, 0.02], [0.01, 0.02, 2.53]], "born_charges_e": [{"site": "Ca1", "mean": 2.48, "tensor": [[2.56, 0.03, -0.06], [0.03, 2.47, -0.19], [-0.07, -0.19, 2.4]]}, {"site": "Ca2", "mean": 2.55, "tensor": [[2.68, -0.1, -0.03], [-0.01, 2.49, -0.15], [-0.01, -0.18, 2.47]]}, {"site": "Ca3", "mean": 2.46, "tensor": [[2.48, 0.08, -0.13], [0.04, 2.43, 0.01], [-0.12, -0.12, 2.47]]}, {"site": "Ca4", "mean": 2.53, "tensor": [[2.49, 0.14, -0.11], [0, 2.65, 0.15], [-0.04, 0.09, 2.44]]}, {"site": "P1", "mean": 3.51, "tensor": [[3.42, 0.06, 0.05], [0.09, 3.17, 0.01], [0.31, 0.47, 3.95]]}, {"site": "P2", "mean": 3.53, "tensor": [[3.33, -0.05, -0.03], [-0.34, 3.68, 0.15], [0.42, 0.07, 3.57]]}, {"site": "P3", "mean": 3.48, "tensor": [[3.43, -0.05, -0.14], [0.17, 3.31, 0.18], [0.23, 0.35, 3.72]]}, {"site": "P4", "mean": 3.64, "tensor": [[3.28, -0.04, 0.3], [-0.3, 3.85, 0.2], [0.05, 0.1, 3.8]]}, {"site": "P5", "mean": 3.55, "tensor": [[3.49, -0.05, 0.4], [-0.16, 3.76, 0.29], [-0.2, 0.63, 3.41]]}, {"site": "P6", "mean": 3.53, "tensor": [[3.59, -0.54, 0.37], [0.08, 3.35, 0.22], [0, -0.3, 3.65]]}, {"site": "O1", "mean": -1.7, "tensor": [[-1.76, -0.41, 0.25], [-0.4, -1.6, 0.3], [0.19, 0.19, -1.74]]}, {"site": "O2", "mean": -1.67, "tensor": [[-1.42, 0.31, -0.32], [0.28, -1.58, 0.47], [-0.36, 0.52, -2.02]]}, {"site": "O3", "mean": -1.51, "tensor": [[-1.69, -0.4, 0.43], [-0.24, -1.5, 0], [0.2, -0.01, -1.34]]}, {"site": "O4", "mean": -1.67, "tensor": [[-1.66, 0.28, -0.33], [0.21, -1.5, 0.38], [-0.47, 0.47, -1.86]]}, {"site": "O5", "mean": -1.54, "tensor": [[-1.6, -0.36, 0.39], [-0.16, -1.55, -0.05], [0.43, 0.08, -1.47]]}, {"site": "O6", "mean": -1.56, "tensor": [[-1.07, 0.14, -0.08], [0.11, -1.95, 0.39], [-0.08, 0.42, -1.64]]}, {"site": "O7", "mean": -1.67, "tensor": [[-1.53, -0.33, 0.24], [-0.4, -1.71, 0.41], [0.19, 0.35, -1.77]]}, {"site": "O8", "mean": -1.57, "tensor": [[-1.83, -0.32, 0.23], [-0.37, -1.73, 0.15], [0.36, 0.12, -1.17]]}, {"site": "O9", "mean": -1.8, "tensor": [[-1.02, -0.32, -0.4], [-0.27, -1.56, -0.94], [-0.37, -1.16, -2.8]]}, {"site": "O10", "mean": -1.68, "tensor": [[-2.14, 0.33, 0.2], [0.39, -1.28, -0.16], [0.25, -0.23, -1.63]]}, {"site": "O11", "mean": -1.72, "tensor": [[-1.35, 0.78, 0.12], [0.92, -2.69, -0.24], [0.26, -0.46, -1.11]]}, {"site": "O12", "mean": -1.6, "tensor": [[-2.11, 0.21, 0.29], [0.21, -1.05, -0.04], [0.38, 0.02, -1.63]]}, {"site": "O13", "mean": -1.58, "tensor": [[-1.06, -0.13, 0.02], [-0.21, -2.63, -0.1], [0.02, -0.15, -1.06]]}, {"site": "O14", "mean": -1.6, "tensor": [[-1.95, -0.31, -0.12], [-0.44, -1.74, -0.09], [-0.17, -0.06, -1.1]]}, {"site": "O15", "mean": -1.76, "tensor": [[-1.04, -0.18, -0.06], [-0.19, -1.65, -1.13], [-0.03, -1.13, -2.58]]}, {"site": "O16", "mean": -1.75, "tensor": [[-1.41, -0.09, -0.9], [-0.16, -1.0, -0.19], [-0.85, -0.06, -2.83]]}, {"site": "O17", "mean": -1.54, "tensor": [[-2.21, 0.01, -0.51], [0.03, -1.08, -0.09], [-0.47, -0.15, -1.33]]}, {"site": "O18", "mean": -1.66, "tensor": [[-2.15, 0.28, 0.37], [0.32, -1.16, -0.17], [0.38, -0.16, -1.67]]}, {"site": "O19", "mean": -1.68, "tensor": [[-1.73, 1.0, -0.41], [0.77, -2.19, 0.25], [-0.42, 0.45, -1.12]]}]}, "ground_state": {"method": "r²SCAN", "program": "dft", "energy_above_hull_meV_per_atom": 1, "magnetic_order": "none"}, "run_times": {"this_property": ["HSE06 single point (58 atoms, 6 k-points): 1.9 min on 16 vCPUs (Intel Xeon).", "HSE06 DFPT permittivity and Born charges with their ground state (58 atoms, 6 k-points, further k-points of its own for the field's response): 5.0 min on 32 vCPUs (Intel Xeon).", "Together these used 3.2 vCPU-hours."]}}